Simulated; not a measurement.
{"formula": "Sr2Ir4Ga3Ge", "space_group": "P-4m2", "property": "Bader charges", "method": {"name": "r²SCAN, with Bader's analysis of the density", "program": "our DFT code", "known_error": "In our tests on over 100 crystals, our DFT code's and VASP's mean charges of an element differed by 0.01 e in the median, and by about 0.3 e at most, in perchlorates, where our DFT code's match a calculation with all the electrons."}, "notes": ["Sites are numbered by element in the order of the structure's list, and are given only where an element's atoms differ by 0.05 e or more.", "A Bader charge is not an oxidation state: in a salt it's usually smaller, and in an alloy it also counts how the atoms share the space.", "Our own script averages the atoms' charges, and gives any maximum of the density on a bond between two like atoms of a non-metal or metalloid to those atoms.", "Electrons between the atoms, as in an electride, count as an atom's unless the density has a maximum there.", "The values leave out spin–orbit coupling."], "values": {"mean_charges_e": {"Sr": 1.42, "Ir": -1.16, "Ga": 0.49, "Ge": 0.34}, "charges_of_unlike_sites_e": {"Ir1": -1.0, "Ir2": -1.0, "Ir3": -1.32, "Ga1": 0.55, "Ga2": 0.46}, "mean_basin_volumes_Å3": {"Sr": 17.2, "Ir": 24.5, "Ga": 13.9, "Ge": 16.1}}, "structure": {"cell": {"a": 4.353, "c": 10.053}, "sites": [["Sr", "2g", 0, 0.5, 0.2403], ["Ir", "1a", 0, 0, 0], ["Ir", "1b", 0.5, 0.5, 0], ["Ir", "2g", 0, 0.5, 0.6217], ["Ga", "1c", 0.5, 0.5, 0.5], ["Ga", "2g", 0, 0.5, 0.8769], ["Ge", "1d", 0, 0, 0.5]], "relaxed_in": "r²SCAN", "starting_structure": "a calculated one from the Alexandria database"}, "ground_state": {"method": "r²SCAN", "program": "our DFT code", "energy_above_hull_meV_per_atom": 65, "magnetic_order": "none"}, "run_times": {"this_property": ["Our DFT code, r²SCAN single point with Bader charges (10 atoms, 486 k-points): 54 s on 4 vCPUs (AMD EPYC)."]}}